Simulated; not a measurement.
{"formula": "Zn2SeS", "space_group": "P3m1", "property": "Pockels effect", "method": {"name": "r²SCAN perturbation theory for χ⁽²⁾, the Raman tensors, the Born charges and the vibrations at Γ, in a clamped cell at 0 K and at low optical frequency", "program": "The DFT code, with our own scripts for combining those by Veithen, Gonze and Ghosez's formula", "known_error": "In our tests on ten bulk crystals with gaps over 1.5 eV in r²SCAN, a main entry was typically 16% from the measured one and 0.6 to 1.3 times it, but three or four times off against films of AlN and GaN, and other entries were rougher."}, "notes": ["r is in Voigt's notation, with x along a and z along c. Symmetry gives the entries that aren't listed, and all change sign in the inverted crystal.", "Each largest value is over all polarisations of the light and directions of the field. The field's sense, which isn't given, is the one that makes r positive, and its parts' signs follow that.", "A field E changes the refractive index n by −n³rE/2.", "The remaining notes are on the crystal's structure and ground state.", "The gap in r²SCAN is typically 20 to 30% too narrow, by our tests."], "caution": "The crystal's structure or ground state is in some doubt; see the notes after the results.", "values": {"largest_r_pm_per_V": 2.23, "largest_n3r_pm_per_V": 32.0, "largest_n3r_over_the_permittivity_along_the_field_pm_per_V": 3.46, "of_the_largest_r": {"light_polarised": "along c", "field": "along c", "electrons_part_pm_per_V": 1.98, "ions_part_pm_per_V": 0.25, "clamped_permittivity_along_the_field": 9.24, "vibrations_that_give_most": [{"frequency_cm-1": 209, "part_pm_per_V": 0.17, "kinetic_energy": "60% on Se and 40% on Zn"}, {"frequency_cm-1": 302, "part_pm_per_V": 0.17, "kinetic_energy": "82% on S and 13% on Zn"}, {"frequency_cm-1": 187, "part_pm_per_V": -0.08, "kinetic_energy": "93% on Zn"}]}, "r_pm_per_V": {"r33": 2.23, "r13": -1.01, "r51": -0.97, "r22": 0.09}, "electrons_parts_pm_per_V": {"r33": 1.98, "r13": -0.73, "r51": -0.71, "r22": 0.18}, "ions_parts_pm_per_V": {"r33": 0.25, "r13": -0.28, "r51": -0.25, "r22": -0.09}, "refractive_indices_for_light_polarised": {"across c": 2.408, "along c": 2.429}}, "structure": {"cell": {"a": 3.903, "c": 6.411}, "sites": [["Zn", "1a", 0, 0, 0], ["Zn", "1b", "1/3", "2/3", 0.4775], ["Se", "1a", 0, 0, 0.6166], ["S", "1b", "1/3", "2/3", 0.1136]], "relaxed_in": "r²SCAN", "starting_structure": "a calculated one from the Open Quantum Materials Database"}, "ground_state": {"method": "r²SCAN", "program": "dft", "energy_above_hull_meV_per_atom": 16, "magnetic_order": "none"}, "notes_on_the_results": {"notes": ["The electrons' response keeps r²SCAN's own gap, which is about 2.1 eV on its k-mesh, though a mesh can miss the band edges. The cell is clamped, as above its acoustic resonances, so the part that a piezoelectric strain adds is left out.", "The product n³r is largest for about the same light and field as r.", "The ratio of n³r to the clamped permittivity along the field is largest for about the same light and field as r.", "The remaining notes are on the crystal's structure and ground state.", "Another structure of this formula, one from the Materials Project in space group P-4m2, lies 6 meV per atom below the crystal."]}, "run_times": {"this_property": ["r²SCAN DFPT Raman tensors and χ⁽²⁾ with their ground state (4 atoms, 144 k-points, 600-point k-mesh for the density and further k-points of its own for the field's response): 70 s on 16 vCPUs (AMD EPYC).", "r²SCAN DFPT Γ-point phonons, permittivity and Born charges with their ground state (4 atoms, 240 k-points, further k-points of its own for the field's response): 36 s on 4 vCPUs (AMD EPYC).", "Together these used 21 vCPU-minutes."]}}